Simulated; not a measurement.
{"formula": "K3Ta2AsSe11", "space_group": "Cc", "property": "the gap in a hybrid whose share of exact exchange follows the crystal's screening", "method": {"name": "a dielectric-dependent hybrid, starting from the crystal as relaxed in r²SCAN+rVV10", "program": "dft", "run_in": "DD-r²SCANH with spin–orbit coupling", "in_general": "DD-r²SCANH is r²SCAN with a share 1/ε∞ of exact exchange at every range. Elements beyond Ni bring spin–orbit coupling, except beside some lanthanides. Zero-point motion, narrowing wide gaps by up to 1 eV, is omitted. Allowing for both, over 39 solids (Riemelmoser et al., 2026, Nat. Commun. 17, 8323) its mean error was 0.1 eV for gaps under 4.5 eV and 0.4 above. HSE06 rivals it only below 2 eV. The DFT code gives the permittivity and the levels, and our own scripts find the band edges among them.", "caveats": ["This hybrid has no fitted number, but its authors chose r²SCAN as its base by agreement with measured band gaps, and this crystal may have been among those compared."]}, "caution": "Some of these results are doubtful; see the notes after them.", "values": {"band_gap_by_DD-r²SCANH_in_eV": 2.19, "excess_of_the_least_direct_gap_over_the_band_gap_by_DD-r²SCANH_in_eV": 0.05, "electronic_permittivity_by_r²SCAN": 6.71}, "structure": {"cell": {"a": 14.902, "b": 12.882, "c": 9.946, "beta": 100.61}, "sites": [["K", "4a", 0, 0.0674, 0], ["K", "4a", 0.1174, 0.417, 0.7547], ["K", "4a", 0.2431, 0.0751, 0.6626], ["Ta", "4a", 0.1988, 0.2286, 0.2728], ["Ta", "4a", 0.3832, 0.2921, 0.0878], ["As", "4a", 0.4604, 0.1495, 0.8173], ["Se", "4a", 0.0372, 0.1703, 0.6742], ["Se", "4a", 0.087, 0.3117, 0.0724], ["Se", "4a", 0.1174, 0.3497, 0.4268], ["Se", "4a", 0.1271, 0.076, 0.3299], ["Se", "4a", 0.2031, 0.2019, 0.0127], ["Se", "4a", 0.2986, 0.4656, 0.0264], ["Se", "4a", 0.3078, 0.4062, 0.2521], ["Se", "4a", 0.332, 0.248, 0.4838], ["Se", "4a", 0.3683, 0.1554, 0.2945], ["Se", "4a", 0.3915, 0.3159, 0.8284], ["Se", "4a", 0.395, 0.0922, 0.0123]], "relaxed_in": "r²SCAN+rVV10", "starting_structure": "a measured one from the Crystallography Open Database"}, "notes_on_the_results": {"notes": ["The DFT code calculated the crystal as relaxed in r²SCAN+rVV10, with no atom moved, in the dielectric-dependent hybrid DD-r²SCANH, which here is r²SCAN with 14.9% exact exchange at every range.", "That share is the inverse of the electronic permittivity, which by perturbation theory in r²SCAN is 6.71, the mean of the principal values 5.49, 5.85 and 8.79. One share is a rough description of screening that differs so much by direction.", "Band gap in DD-r²SCANH, with spin–orbit coupling: 2.19 eV, indirect, from a point near k = (0.42, 0, 0.33) to a point near k = (0.85, 0, −0.58). At their nearest, the two edges' k-points lie 0.20 Å⁻¹ apart. The least direct gap is 2.25 eV, at a point near k = (0.73, 0.07, −0.58). Without the coupling the band gap is 2.24 eV. The change that the coupling makes was found on a coarser k-mesh. Here k is in the reciprocal axes of the conventional cell."]}, "run_times": {"this_calculation": ["r²SCAN DFPT permittivity and Born charges with their ground state (34 atoms, 18 k-points, further k-points of its own for the field's response): 2.7 min on 16 vCPUs (AMD EPYC).", "r²SCAN-based global hybrid single point with band energies, 2 runs (34 atoms): 8.0 min (4 k-points, bands at 7 k-points) and 24 min (9 k-points, bands at 8 k-points) on 32 vCPUs (Intel Xeon).", "r²SCAN+SOC single point with band energies (34 atoms, 9 k-points, with a search for the band edges over many further k-points): 89 s on 16 vCPUs (AMD EPYC).", "r²SCAN-based global hybrid+SOC single point with band energies (34 atoms, 4 k-points, bands at 4 k-points): 21 min on 32 vCPUs (AMD EPYC).", "Together these used 29 vCPU-hours."]}}